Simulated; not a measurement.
{"formula": "PuBrCl", "space_group": "P3m1", "property": "orbital make-up of the electronic states", "method": {"name": "r²SCAN+rVV10, with Löwdin's projections of the states", "program": "our DFT code", "known_error": "In our tests on 61 crystals, our DFT code and VASP agreed within 0.05 eV on a centre and 1 point on a share nine times in ten, but another choice of orbitals often changes a share by 10 to 60% of itself, and typically moves a centre by 0.1 eV, or by 0.3 for an early metal's d and 0.7 for a metal's p."}, "notes": ["Our DFT code projects the states on free atoms' orbitals, made orthogonal by Löwdin's method, and our own script averages over energy, so counts and shares are approximate.", "A shell's centre is the mean energy of the middle 80% of its filled states, over all its element's atoms, and its marks are the means around their 10% and 90% points. Its count includes its share of the bonds, so a formally empty shell has one too.", "Energies are from the Fermi level, and states are counted down to −12 eV, or −17 for Pu 6d, Br 4p and Cl 3p. A shell may have gaps between its marks, so its centre is a mean and needn't be a level. Weight in a distant band can pull a mark far out, and the centre too.", "In reality the 5f states of Pu are much changed by spin–orbit coupling and by correlation, which are left out, so their figures are only a rough guide.", "Densities of states are of both spins, and are converged to about 5%, except beside narrow peaks and in dips. Those at the Fermi level are averaged over about 0.1 eV, so beside a steep edge they take in its tail.", "The rest of the states lies in shells that aren't named, such as most elements' outer s, or in no orbital, as between the atoms. Most metals' empty p shells aren't projected on, so their neighbours' counts and shares take in part of that weight.", "The d shell of Pu is wide enough to take in part of the neighbours' states, so its weight in the filled states and at the Fermi level can be too high.", "These states are calculated without spin–orbit coupling, which would split Br 4p.", "The remaining notes are on the crystal's structure and ground state.", "A partly filled 5f shell has several states in r²SCAN, and a calculation can end in one that is up to 0.1 eV per atom above the lowest, with another gap and another ranking of the magnetic orders. In our tests, r²SCAN's volumes for metals with moments on plutonium ran from 6% too small to 10% too large. In our tests, r²SCAN put plutonium's dihalides, Pu₂Cl₅ and Pu₂Br₅ 50 to 150 meV per atom below mixtures of the metal and the trihalide. That is doubtful, since a study of the phase diagram of Pu and PuCl₃ found no lower chloride (Los Alamos report LADC-5728).", "The ground state's moments on plutonium are the spins alone, without the orbital moments that spin–orbit coupling brings. The real moments on plutonium, and their order, may be quite different, and in many such metals they vanish.", "DFT can miss strong correlation in the 5f bands of plutonium, so the real states at the Fermi level may be quite different.", "Without a U, r²SCAN+rVV10 can turn an insulating oxide or halide with moments into a metal.", "r²SCAN+rVV10 can give a metal moments that are too large, or that the real one lacks, and can choose the wrong order."], "caution": "The crystal's structure or ground state is in some doubt; see the notes after the results.", "structure": {"cell": {"a": 3.848, "c": 6.657}, "sites": [["Pu", "1a", 0, 0, 0], ["Br", "1b", "1/3", "2/3", 0.2904], ["Cl", "1c", "2/3", "1/3", 0.7398]], "relaxed_in": "r²SCAN+rVV10", "starting_structure": "a calculated one from the Alexandria database"}, "values": {"filled_shells": {"Pu 6d": {"electrons_per_atom": 1.7, "centre_eV": null, "lower_mark_eV": null, "upper_mark_eV": -0.6}, "Pu 5f": {"electrons_per_atom": 5.6, "centre_eV": -1.19, "lower_mark_eV": -2.2, "upper_mark_eV": -0.5}, "Br 4p": {"electrons_per_atom": 5.1, "centre_eV": -4.78, "lower_mark_eV": -6.0, "upper_mark_eV": -4.1}, "Cl 3p": {"electrons_per_atom": 5.2, "centre_eV": -5.56, "lower_mark_eV": -6.4, "upper_mark_eV": -4.6}}, "states_at_the_fermi_level_per_eV_per_atom": null, "mean_states_per_eV_per_atom_in_ranges_from_the_fermi_level": {"−1.5 to 0 eV": 1.16, "−0.3 to 0 eV": 0.15, "0 to 0.3 eV": 1.32, "0 to 1.5 eV": 0.67}, "shares_at_the_fermi_level_percent": {"Pu 5f": 94, "Pu 6d": 2, "Br 4p": 2, "Cl 3p": 1, "the rest": 1}, "states_at_the_fermi_level_per_eV_per_atom_of_its_element": null}, "ground_state": {"method": "r²SCAN+rVV10", "program": "our DFT code", "energy_above_hull_meV_per_atom": 105, "magnetic_order": "ferromagnetic", "kind_of_order_is_decided_in_this_method": false}, "notes_on_the_results": {"notes": ["Part of Pu 6d lies far down, among the s bands, which pull its lower mark down to −9.7 eV, and can pull its centre too, which comes out at −4.38 eV, so neither is given as a value.", "No value is given for the states at the Fermi level, since the states vary too steeply with energy there for an average to describe them.", "Within 1.5 eV of the Fermi level the density of states, per eV and atom and averaged over about 0.1 eV, is highest (4.00) at −1.30 eV. It stays above half of that from −1.43 to −1.18 eV. Within 1.5 eV of the Fermi level it is lowest (0.18) at −0.20 eV.", "The remaining notes are on the crystal's structure and ground state.", "The magnetic order is undecided, since the lowest states are too close to rank with confidence."]}, "run_times": {"this_property": ["Our DFT code, r²SCAN+rVV10 single point with density of states (3 atoms, 726 k-points, 4,000-point k-mesh for the density of states, spin-polarised): 36 s on 16 vCPUs (Intel Xeon)."]}}